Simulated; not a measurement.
{"formula": "ZrB12", "space_group": "Fm-3m", "property": "the elastic constants, and the bulk, shear and Young's moduli", "method": {"name": "small strains, starting from the crystal as relaxed in PBE", "program": "our DFT code", "run_in": "PBE", "as_run": ["Our DFT code strained the relaxed crystal, in PBE."], "in_general": "The cell is strained slightly along each independent direction, its atoms are relaxed, and the elastic constants are read from the stresses, in the ground state's own method and magnetic order. The moduli are Hill's means for a dense polycrystal at 0 K. They say how a perfect crystal gives at first, and nothing of when it yields or breaks. Our DFT code, VASP or ABINIT gives the forces and stresses, and our own scripts fit the constants to them. Outside our DFT code they also relax the atoms, and they correct VASP's stress for its cutoff."}, "notes": ["Our DFT code strained the relaxed crystal, in PBE."], "values": {"bulk_modulus_in_GPa": 234, "shear_modulus_in_GPa": 206, "Young's_modulus_in_GPa": 477}, "structure": {"cell": {"a": 7.401}, "sites": [["Zr", "4a", 0, 0, 0], ["B", "48i", 0.5, 0.1696, 0.1696]], "relaxed_in": "PBE", "starting_structure": "a measured one from the Crystallography Open Database"}, "notes_on_the_results": {"notes": ["Elastic constants in GPa (atoms relaxed under strains of about 2%): C₁₁ = 435, C₁₂ = 133, C₄₄ = 253.", "A polycrystal, by Hill's mean: bulk modulus 234 GPa, shear modulus 206 GPa, Young's modulus 477 GPa, Poisson's ratio 0.16."]}, "run_times": {"this_calculation": ["Our DFT code, PBE relaxation in a fixed cell for the elastic constants, 2 runs (13 atoms, 13×13×13 k-mesh): 10 s (5 steps) and 15 s (3 steps) on 16 vCPUs (AMD EPYC)."]}}